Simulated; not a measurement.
{"formula": "CuMnVS4", "space_group": "Imma", "property": "lattice thermal conductivity", "of": {"temperature_K": 300}, "method": {"name": "the phonons' Boltzmann equation with three-phonon, four-phonon and isotope scattering but none by electrons or spins, and wave-like tunnelling between branches, on forces from r²SCAN", "program": "The DFT code, phono3py 4.13 and FourPhonon 1.3, with our own scripts for the force constants", "known_error": "In our test on six metals, against the lattice's part in published calculations that have the electrons' scattering, three came within 15% and three were about 2 to 4 times too high, and four carbides and nitrides that we checked for their high values were 4 to 9 times too high."}, "notes": ["The crystal is taken as perfectly ordered, and any mixing of its elements on one kind of site, as in a solid solution, would usually lower the conductivity, and greatly if their masses differ widely.", "The conductivity is a mean over directions, for the perfect lattice as it is at 0 K, whether or not that survives to this temperature.", "The force constants were fitted to the forces in 100 randomly displaced supercells, without the long-range forces of Born charges, which need a gap.", "The forces are those of the ferromagnetic state that was calculated, at 0 K. Heat that the spins carry is left out, and so is their scattering of phonons. That scattering would lower the lattice's part, above all where the spins are disordered.", "In r²SCAN the crystal has no gap, or one of under 0.1 eV. Heat that electrons carry, which is most of a good metal's, is left out, and so is their scattering of phonons. In our test, InAs, InSb and black phosphorus, whose calculated gaps are under 0.1 eV, came within 13% of their measured conductivities. Cu, TiC and θ-TaN came within 15% of the lattice's part in published calculations that have that scattering, but W was 4 times as high. Al was about 2 to 3.5 times as high as published even without it. TiN, HfN, TaC and NbC, which were checked for their high values, were 4 to 9 times as high as published lattice parts.", "The strongest bonds set the cubic forces' share, which says little of a loosely held atom.", "The carriers' medians are weighted by the heat that each mode carries, and that of the free path needn't be the product of the other two. These medians follow whichever modes still carry the heat, so more scattering can raise them.", "Branches are counted from the lowest at each wavevector.", "The phonons' mesh has 630 wavevectors, and a listed mode's share of the heat is that of all its equivalent wavevectors together. The modes nearest Γ also stand for the longer waves that the mesh misses, so their shares, and those of the lowest frequencies, depend on the mesh.", "Tunnelling between branches is in the conductivity, and is left out of the shares of the heat and of the medians.", "An element's sites are numbered in the order in which the structure lists them.", "The heat capacity and the diffusivity too are the vibrations' alone.", "The supercells' electrons are smeared by 0.2 eV, which weakens any anomaly that comes from the Fermi surface.", "Wavevectors q are in the reciprocal axes of the conventional cell.", "The remaining notes are on the crystal's structure and ground state.", "Without a U, r²SCAN can turn an insulating sulfide or selenide with moments into a metal, as r²SCAN did GaV₄S₈ in our tests, though most such metals had no gap in HSE06 either.", "r²SCAN can give a metal moments that are too large, or that the real one lacks, and can choose the wrong order."], "caution": "Some of these results are doubtful; see the notes after them.", "values": {"conductivity_W_per_m_K": 6.8, "conductivity_by_axis_W_per_m_K": {"a": 6.2, "b": 6.5, "c": 7.5}, "isotopically_pure_conductivity_W_per_m_K": 6.8, "conductivity_in_100_nm_grains_W_per_m_K": 3.3, "conductivity_by_axis_within_one_100_nm_grain_W_per_m_K": {"a": 3.0, "b": 3.3, "c": 3.5}, "frequency_below_which_heat_is_carried_in_100_nm_grains_cm-1": {"50%": 65, "90%": 166}, "percent_of_heat_by_the_lowest_three_branches_in_100_nm_grains": 68, "lattice_thermal_diffusivity_mm2_per_s": 3.1, "isochoric_heat_capacity_MJ_per_m3_K": 2.17, "heat_carriers": {"median_free_path_nm": 120, "median_speed_km_per_s": 3.0, "median_lifetime_ps": 30, "percent_of_heat_capacity_that_carries_half_the_heat": 0.29}, "frequency_below_which_heat_is_carried_cm-1": {"50%": 45, "90%": 111}, "percent_of_heat_by_frequency_cm-1": {"0 to 20": 9, "20 to 40": 34, "40 to 60": 26, "60 to 80": 12, "80 to 100": 7, "100 to 120": 4, "120 to 140": 2, "140 to 160": 2, "160 to 180": 1, "over 180": 4}, "percent_of_heat_by_branch": {"1": 24, "2": 38, "3": 21, "4": 5, "5": 1, "6": 1, "7 to 42": 9}, "modes_that_carry_the_most_heat": [{"branch": 2, "at": "q = (1/9, 0, 0)", "equivalent_wavevectors": 2, "frequency_cm-1": 18, "speed_km_per_s": 3.3, "lifetime_ps": 350, "percent_of_heat": 4.9}, {"branch": 1, "at": "q = (0, 0, 1/5)", "equivalent_wavevectors": 2, "frequency_cm-1": 22, "speed_km_per_s": 3.3, "lifetime_ps": 250, "percent_of_heat": 4.5}, {"branch": 2, "at": "q = (0, 0, 1/5)", "equivalent_wavevectors": 2, "frequency_cm-1": 22, "speed_km_per_s": 3.3, "lifetime_ps": 240, "percent_of_heat": 4.4}, {"branch": 2, "at": "q = (1/9, 1/7, 0)", "equivalent_wavevectors": 4, "frequency_cm-1": 29, "speed_km_per_s": 3.2, "lifetime_ps": 120, "percent_of_heat": 3.3}, {"branch": 3, "at": "q = (0, 1/7, 0)", "equivalent_wavevectors": 2, "frequency_cm-1": 41, "speed_km_per_s": 5.9, "lifetime_ps": 53, "percent_of_heat": 3.2}, {"branch": 2, "at": "q = (0, 1/7, 0)", "equivalent_wavevectors": 2, "frequency_cm-1": 23, "speed_km_per_s": 3.3, "lifetime_ps": 170, "percent_of_heat": 3.1}, {"branch": 3, "at": "q = (1/9, 0, 1/5)", "equivalent_wavevectors": 4, "frequency_cm-1": 52, "speed_km_per_s": 5.8, "lifetime_ps": 32, "percent_of_heat": 2.9}, {"branch": 2, "at": "q = (1/9, 1/7, 1/5)", "equivalent_wavevectors": 8, "frequency_cm-1": 36, "speed_km_per_s": 3.2, "lifetime_ps": 53, "percent_of_heat": 2.6}], "heat_capacity_weighted_anharmonic_linewidth_percent_of_frequency": 2.2, "cubic_forces_at_classical_thermal_displacements_percent_of_harmonic": 20, "four_phonon_percent_of_heat_carrying_phonons_scattering": 6, "tunnelling_percent_of_conductivity": 4}, "structure": {"cell": {"a": 6.812, "b": 7.051, "c": 10}, "sites": [["Cu", "4e", 0, 0.25, 0.6289], ["Mn", "4a", 0, 0, 0], ["V", "4c", 0.25, 0.25, 0.25], ["S", "8h", 0, 0.011, 0.241], ["S", "8i", 0.2371, 0.25, 0.0073]], "relaxed_in": "r²SCAN", "starting_structure": "a calculated one from the Alexandria database"}, "ground_state": {"method": "r²SCAN", "program": "dft", "energy_above_hull_meV_per_atom": 0, "magnetic_order": "ferromagnetic"}, "notes_on_the_results": {"notes": ["Its phonons live so long that scattering by electrons, which is left out, may well dominate. So the conductivity may be several times too high, and fall too fast with temperature.", "The conductivity would be 7% higher without four-phonon scattering, and unchanged in the relaxation-time approximation.", "Our own correction for the longest sound waves, which phono3py's mesh samples poorly, gives 19% of the conductivity.", "The grains' walls are taken to scatter every phonon. The conductivity in grains includes 0.28 W/(m K) of tunnelling, which was calculated again with the walls' scattering added to the modes' widths. The values by axis within one grain include tunnelling.", "Tunnelling isn't calculated again for the mean values without four-phonon scattering and with one isotope of each element, but is held at 0.28 W/(m K).", "By the fitted force constants, the lowest optical mode at Γ is 83 cm⁻¹, with 44% of its kinetic energy on V, 23% on Cu, 20% on S (15% on S1) and 13% on Mn; and the lowest mode of the waves that double the cell, at q = (0, 1/2, 1/2), is 64 cm⁻¹, with 35% of its kinetic energy on Cu, 33% on V and 28% on S (16% on S1 and 12% on S2). A mode can be low because its atoms are heavy, so these shares needn't show which atom is held most loosely. But a separate calculation by frozen waves gave 106 cm⁻¹ for the lowest optical mode at Γ. So at least one of the two calculations is off there, and the conductivity may be too.", "A separate calculation of its harmonic spectrum, by frozen waves, found no imaginary mode at its own wavevectors."]}, "run_times": {"this_property": ["Drawing of randomly displaced supercells: 1 s on 4 vCPUs (AMD EPYC).", "r²SCAN single point, 104 runs (spin-polarised): from 32 s (42 atoms, 24 k-points) to 2.5 min (70 atoms, 36 k-points) on 16 vCPUs, summing to 2.2 h.", "phono3py and FourPhonon, phonon Boltzmann transport with three-phonon scattering and randomly sampled four-phonon processes, after a fit of force constants to given forces (14 atoms, 630 three-phonon q-points): 3.8 min on 16 vCPUs (AMD EPYC).", "Together these used 37 vCPU-hours."]}}